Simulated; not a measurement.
{"formula": "Bi3GaO6", "space_group": "P2_1/c", "property": "phonon spectrum", "method": {"name": "harmonic phonons by finite displacements in r²SCAN", "program": "Our DFT code for the forces and phonopy 4.13 for the interpolation, with our own scripts for the force constants and sums", "known_error": "In our tests of r²SCAN, 11 of 136 crystals with a measured structure had an imaginary mode, and in 7 crystals whose lowest mode was at 20i to 73i cm⁻¹, VASP's lay within 9 cm⁻¹ of it."}, "notes": ["The force constants are from frozen waves at 8 distinct wavevectors, on a superlattice that is at least 11 Å across.", "The LO–TO splitting is from Born charges and ε∞ found by perturbation theory in our DFT code with r²SCAN.", "The optical frequencies at Γ are without the shift of the longitudinal modes.", "The zone's boundary is listed only where a wave doubles the cell.", "The dispersion's lines are in the reciprocal axes of the conventional cell, and run from Γ up to the wave that doubles the primitive cell. A point with * is interpolated, which is least sure for the lowest branches, and can make a real mode imaginary. At ζ = 0 the longitudinal modes have their shift for that direction.", "A negative frequency is an imaginary one.", "Wavevectors q are in the reciprocal axes of the conventional cell.", "The vibrations are calculated without spin–orbit coupling, which can shift them with such heavy atoms.", "The remaining notes are on the crystal's structure and ground state.", "With spin–orbit coupling a gap in r²SCAN is usually too narrow, so it needn't be nearer the real one than the gap without."], "caution": "Some of these results are doubtful; see the notes after them.", "values": {"has_imaginary_modes": true, "most_imaginary_frequency_cm-1": -81, "most_imaginary_at": "q = (1/2, 0, 0)", "highest_frequency_cm-1": 573, "optical_frequencies_at_gamma_cm-1": [-51, -19, 52, 63, 65, 72, 82, 84, 98, 100, 106, 112, 114, 115, 120, 121, 131, 141, 158, 174, 174, 180, 192, 196, 212, 217, 232, 245, 258, 260, 261, 263, 273, 282, 284, 301, 325, 325, 339, 346, 353, 368, 384, 388, 392, 413, 414, 426, 426, 439, 456, 486, 487, 511, 513, 553, 557], "highest_longitudinal_frequency_at_gamma_cm-1": 562, "frequencies_at_zone_boundary_cm-1": {"q = (1/2, 0, 0)": [-81, -30, -29, 47, 57, 58, 66, 67, 70, 77, 84, 87, 92, 95, 119, 120, 127, 127, 132, 138, 142, 153, 155, 174, 179, 193, 194, 215, 220, 225, 232, 234, 249, 253, 253, 263, 271, 279, 285, 290, 291, 311, 327, 360, 368, 390, 395, 396, 429, 444, 459, 460, 474, 480, 512, 521, 525, 548, 549, 564], "q = (1/2, 1/2, 1/2)": [-43, -43, 41, 41, 62, 62, 70, 70, 84, 84, 90, 90, 98, 98, 108, 108, 122, 122, 125, 125, 148, 148, 174, 174, 184, 184, 203, 203, 220, 220, 243, 243, 246, 246, 267, 267, 286, 286, 322, 322, 334, 334, 346, 346, 348, 348, 386, 386, 428, 428, 450, 450, 451, 451, 510, 510, 532, 532, 568, 568], "q = (0, 1/2, 1/2)": [-43, -43, 44, 44, 59, 59, 63, 63, 79, 79, 83, 83, 95, 95, 125, 125, 133, 133, 140, 140, 144, 144, 182, 182, 184, 184, 196, 196, 210, 210, 230, 230, 245, 245, 253, 253, 286, 286, 303, 303, 329, 329, 346, 346, 379, 379, 403, 403, 439, 439, 452, 452, 471, 471, 493, 493, 549, 549, 552, 552], "q = (1/2, 0, 1/2)": [-36, -36, 34, 34, 49, 49, 68, 68, 77, 77, 91, 91, 103, 103, 118, 118, 123, 123, 132, 132, 148, 148, 158, 158, 167, 167, 213, 213, 216, 216, 231, 231, 255, 255, 260, 260, 295, 295, 296, 296, 325, 325, 341, 341, 384, 384, 391, 391, 429, 429, 446, 446, 474, 474, 505, 505, 540, 540, 562, 562], "q = (1/2, 1/2, 0)": [-26, -26, 50, 50, 56, 56, 68, 68, 83, 83, 86, 86, 92, 92, 99, 99, 111, 111, 117, 117, 146, 146, 174, 174, 183, 183, 206, 206, 214, 214, 239, 239, 256, 256, 279, 279, 291, 291, 306, 306, 320, 320, 342, 342, 357, 357, 380, 380, 433, 433, 444, 444, 476, 476, 494, 494, 543, 543, 566, 566], "q = (0, 1/2, 0)": [-22, -22, 38, 38, 48, 48, 62, 62, 83, 83, 104, 104, 105, 105, 120, 120, 122, 122, 131, 131, 147, 147, 170, 170, 190, 190, 193, 193, 204, 204, 227, 227, 247, 247, 260, 260, 286, 286, 311, 311, 340, 340, 353, 353, 373, 373, 408, 408, 433, 433, 444, 444, 481, 481, 489, 489, 534, 534, 561, 561], "q = (0, 0, 1/2)": [-16, -16, 44, 44, 49, 49, 68, 68, 71, 71, 85, 85, 104, 104, 115, 115, 123, 123, 132, 132, 160, 160, 177, 177, 186, 186, 209, 209, 222, 222, 239, 239, 252, 252, 270, 270, 292, 292, 299, 299, 346, 346, 358, 358, 380, 380, 398, 398, 422, 422, 446, 446, 475, 475, 497, 497, 528, 528, 551, 551]}, "dispersion_cm-1": {"(ζ, 0, 0)": {"ζ = 0": [-48, -19, 0, 0, 0, 52, 63, 65, 76, 82, 84, 98, 105, 107, 112, 114, 115, 120, 121, 133, 141, 170, 174, 177, 180, 196, 212, 216, 217, 245, 250, 258, 260, 261, 263, 282, 284, 295, 308, 325, 325, 346, 353, 368, 384, 388, 392, 410, 414, 426, 426, 437, 456, 486, 487, 497, 511, 552, 553, 557], "ζ = 1/4*": [-55, 14, 33, 34, 50, 63, 64, 68, 76, 78, 85, 93, 95, 104, 108, 115, 118, 122, 127, 139, 155, 163, 165, 173, 185, 186, 202, 217, 220, 227, 236, 243, 249, 260, 274, 279, 284, 285, 302, 304, 314, 318, 339, 345, 363, 377, 401, 410, 429, 438, 443, 450, 470, 477, 498, 505, 524, 551, 555, 557], "ζ = 1/2": [-81, -30, -29, 47, 57, 58, 66, 67, 70, 77, 84, 87, 92, 95, 119, 120, 127, 127, 132, 138, 142, 153, 155, 174, 179, 193, 194, 215, 220, 225, 232, 234, 249, 253, 253, 263, 271, 279, 285, 290, 291, 311, 327, 360, 368, 390, 395, 396, 429, 444, 459, 460, 474, 480, 512, 521, 525, 548, 549, 564]}, "(0, ζ, 0)": {"ζ = 0": [-51, -14, 0, 0, 0, 52, 65, 69, 72, 82, 84, 98, 100, 106, 112, 114, 115, 121, 131, 133, 158, 165, 174, 178, 192, 192, 196, 212, 229, 232, 255, 258, 260, 261, 273, 282, 284, 301, 325, 325, 339, 342, 353, 368, 374, 384, 388, 413, 414, 420, 426, 439, 456, 461, 486, 511, 513, 553, 557, 562], "ζ = 1/4*": [-39, 14, 27, 31, 41, 59, 62, 68, 71, 91, 92, 99, 102, 106, 111, 112, 113, 125, 138, 138, 153, 154, 170, 172, 187, 188, 204, 205, 212, 224, 235, 240, 255, 266, 270, 274, 293, 302, 312, 312, 323, 343, 347, 358, 365, 387, 389, 414, 425, 432, 434, 438, 470, 475, 484, 494, 531, 546, 558, 562], "ζ = 1/2": [-22, -22, 38, 38, 48, 48, 62, 62, 83, 83, 104, 104, 105, 105, 120, 120, 122, 122, 131, 131, 147, 147, 170, 170, 190, 190, 193, 193, 204, 204, 227, 227, 247, 247, 260, 260, 286, 286, 311, 311, 340, 340, 353, 353, 373, 373, 408, 408, 433, 433, 444, 444, 481, 481, 489, 489, 534, 534, 561, 561]}, "(0, 0, ζ)": {"ζ = 0": [-19, 0, 0, 0, 15, 52, 63, 65, 82, 84, 90, 98, 105, 108, 112, 114, 115, 120, 121, 141, 141, 167, 174, 180, 191, 196, 212, 213, 217, 236, 245, 260, 261, 263, 271, 278, 282, 284, 320, 325, 325, 346, 353, 368, 384, 388, 392, 413, 414, 426, 426, 434, 456, 486, 487, 501, 511, 535, 553, 557], "ζ = 1/4*": [-23, 17, 25, 26, 45, 49, 63, 63, 74, 77, 89, 99, 101, 109, 110, 112, 119, 122, 130, 139, 153, 163, 172, 174, 184, 206, 207, 213, 226, 230, 239, 242, 257, 260, 266, 275, 286, 289, 303, 312, 344, 349, 355, 363, 373, 382, 396, 406, 421, 423, 432, 450, 460, 483, 490, 500, 517, 534, 551, 555], "ζ = 1/3*": [-25, 14, 33, 34, 48, 54, 64, 64, 72, 74, 86, 93, 102, 108, 112, 114, 119, 125, 130, 137, 159, 161, 170, 175, 181, 207, 209, 213, 215, 227, 238, 241, 254, 256, 268, 273, 289, 291, 301, 305, 345, 350, 351, 367, 370, 382, 397, 403, 421, 423, 437, 450, 465, 481, 492, 500, 520, 533, 550, 553], "ζ = 1/2": [-16, -16, 44, 44, 49, 49, 68, 68, 71, 71, 85, 85, 104, 104, 115, 115, 123, 123, 132, 132, 160, 160, 177, 177, 186, 186, 209, 209, 222, 222, 239, 239, 252, 252, 270, 270, 292, 292, 299, 299, 346, 346, 358, 358, 380, 380, 398, 398, 422, 422, 446, 446, 475, 475, 497, 497, 528, 528, 551, 551]}}, "density_of_states": {"bin_width_cm-1": 40, "percent_of_modes": [3, 10, 12, 9, 7, 8, 8, 7, 6, 5, 5, 6, 4, 5, 2], "percent_imaginary": 2.9}, "mean_frequency_cm-1": null, "zero_point_energy_meV_per_atom": null, "vibrational_entropy_J_per_K_mol_atoms": null, "isochoric_heat_capacity_J_per_K_mol_atoms": null}, "structure": {"cell": {"a": 5.528, "b": 6.167, "c": 9.735, "beta": 123.3}, "sites": [["Bi", "2a", 0, 0, 0], ["Bi", "4e", 0.224, 0.038, 0.7351], ["Ga", "2d", 0.5, 0, 0.5], ["O", "4e", 0.1436, 0.157, 0.4604], ["O", "4e", 0.2692, 0.7195, 0.4229], ["O", "4e", 0.4046, 0.0608, 0.2731]], "relaxed_in": "r²SCAN", "starting_structure": "a calculated one from the Alexandria database"}, "ground_state": {"method": "r²SCAN", "program": "our DFT code", "energy_above_hull_meV_per_atom": 116, "magnetic_order": "none"}, "notes_on_the_results": {"notes": ["There are imaginary modes at 8 of the 8 wavevectors that were calculated. The lowest calculated mode is 81i cm⁻¹ at q = (1/2, 0, 0). It has 65% of its kinetic energy on O and 35% on Bi. O moves furthest. So the crystal would distort at 0 K, unless zero-point motion prevents it. Heat can make such a structure stable, which harmonic phonons can't show.", "The sums over the modes don't count as values, since they need every mode to be real. With every imaginary mode, which is 2.9% of all, taken as a real one of the same size, the sums over the zone give a mean frequency of 250 cm⁻¹, a zero-point energy of 46.4 meV per atom, and at 298 K an entropy of 28.9 and a heat capacity of 21.5 J/(K·mol of atoms).", "The remaining notes are on the crystal's structure and ground state.", "Another structure of this formula, one from Alexandria in space group Cmc2_1, lies 58 meV per atom below the crystal.", "Without spin–orbit coupling, a wide gap in r²SCAN of an oxide of Bi is typically within about 10% of the measured edge of absorption."]}, "run_times": {"this_property": ["Our DFT code, r²SCAN single point (20 atoms, 64 k-points): 40 s on 4 vCPUs (Intel Xeon).", "Our DFT code, r²SCAN single point, 145 runs: from 7 s (20 atoms, 64 k-points) to 1.8 min (40 atoms, 32 k-points) on 16 vCPUs, summing to 1.8 h.", "Our DFT code, r²SCAN DFPT permittivity and Born charges with their ground state (20 atoms, 60 k-points, further k-points of its own for the field's response): 50 s on 16 vCPUs (Intel Xeon).", "phonopy, phonon spectrum and thermal properties from given force constants (20 atoms): 15 s on 4 vCPUs (Intel Xeon).", "phonopy, phonon density of states from given force constants (20 atoms): 4 s on 4 vCPUs (Intel Xeon).", "phonopy, phonon dispersion from given force constants (20 atoms): 2 s on 4 vCPUs (Intel Xeon).", "Together these used 29 vCPU-hours."]}}